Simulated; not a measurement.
{"formula": "TiO", "space_group": "C2/m", "property": "shifts of the vibrations at Γ with pressure", "method": {"name": "harmonic modes at Γ, from force constants by displacements in r²SCAN+U, in cells with 1% less and more volume, with the shape and atoms relaxed, in the same magnetic order", "program": "The DFT code, with our own scripts for the modes and their slopes", "known_error": "We haven't tested a magnet's slopes against measurement, but in 14 insulators without moments, half of 62 measured slopes, all under 10 cm⁻¹ per GPa, were met within 0.4."}, "notes": ["A Grüneisen parameter is −d ln ν/d ln V, and a slope is that times the frequency over the bulk modulus, both at zero pressure and 0 K.", "Polar modes are taken at their transverse frequencies.", "In our tests on 20 non-magnetic metals in r²SCAN, 1.5 times the k-points along each axis changed the highest line's Grüneisen parameter by 3% or less in 18, and by 10 and 14% in the other two.", "In our tests, two codes' Grüneisen parameters differed by up to 0.15 for lines above 170 cm⁻¹, and mostly by up to 0.4 for those from 90 to 150, and none under 90 was compared.", "The cell's angles change too, so the axes' changes needn't add up to the volume's.", "The k-points can move a metal's low modes far: in our tests a denser mesh raised one by half in one metal, and made a large imaginary one real in another.", "The remaining notes are on the crystal's structure and ground state.", "A real form can lie above another if it is made at high pressure or temperature. DFT can also misrank two forms, as r²SCAN puts rutile above anatase, and hcp Co above bcc.", "r²SCAN+U can choose the wrong magnetic order, or give one to a crystal that really has none.", "A U can give moments to a compound with one d electron that really has none, as it does the metal SrVO₃, and VO₂, whose ions really pair."], "caution": "The crystal's structure or ground state is in some doubt; see the notes after the results.", "values": {"highest_mode_slope_cm-1_per_GPa": 6.7, "highest_mode_gruneisen_parameter": 2.07, "least_gruneisen_parameter_of_modes_from_50_cm-1": -0.19, "modes": [{"frequency_cm-1": 209, "symmetry": "Ag", "allowed_in": "Raman", "gruneisen_parameter": 0.55, "slope_cm-1_per_GPa": 0.7, "kinetic_energy_and_motion": "Ti 94%"}, {"frequency_cm-1": 219, "symmetry": "Bg", "allowed_in": "Raman", "gruneisen_parameter": 0.72, "slope_cm-1_per_GPa": 0.9, "kinetic_energy_and_motion": "Ti 89%"}, {"frequency_cm-1": 219, "symmetry": "Au", "allowed_in": "infrared", "gruneisen_parameter": 0.69, "slope_cm-1_per_GPa": 0.8, "kinetic_energy_and_motion": "Ti 87%"}, {"frequency_cm-1": 229, "symmetry": "Ag", "allowed_in": "Raman", "gruneisen_parameter": 1.97, "slope_cm-1_per_GPa": 2.5, "kinetic_energy_and_motion": "Ti 96%"}, {"frequency_cm-1": 232, "symmetry": "Bu", "allowed_in": "infrared", "gruneisen_parameter": 1.68, "slope_cm-1_per_GPa": 2.2, "kinetic_energy_and_motion": "Ti 93%"}, {"frequency_cm-1": 248, "symmetry": "Bu", "allowed_in": "infrared", "gruneisen_parameter": 1.38, "slope_cm-1_per_GPa": 1.9, "kinetic_energy_and_motion": "Ti 95%"}, {"frequency_cm-1": 250, "symmetry": "Au", "allowed_in": "infrared", "gruneisen_parameter": 1.34, "slope_cm-1_per_GPa": 1.9, "kinetic_energy_and_motion": "Ti 93%"}, {"frequency_cm-1": 255, "symmetry": "Bg", "allowed_in": "Raman", "gruneisen_parameter": 0.68, "slope_cm-1_per_GPa": 1.0, "kinetic_energy_and_motion": "Ti 93%"}, {"frequency_cm-1": 274, "symmetry": "Ag", "allowed_in": "Raman", "gruneisen_parameter": 0.05, "slope_cm-1_per_GPa": 0.1, "kinetic_energy_and_motion": "Ti 84%, O 16%"}, {"frequency_cm-1": 286, "symmetry": "Bu", "allowed_in": "infrared", "gruneisen_parameter": 1.38, "slope_cm-1_per_GPa": 2.2, "kinetic_energy_and_motion": "Ti 92%"}, {"frequency_cm-1": 292, "symmetry": "Au", "allowed_in": "infrared", "gruneisen_parameter": -0.19, "slope_cm-1_per_GPa": -0.3, "kinetic_energy_and_motion": "O 90%"}, {"frequency_cm-1": 315, "symmetry": "Bu", "allowed_in": "infrared", "gruneisen_parameter": 0.47, "slope_cm-1_per_GPa": 0.8, "kinetic_energy_and_motion": "Ti 92%"}, {"frequency_cm-1": 380, "symmetry": "Ag", "allowed_in": "Raman", "gruneisen_parameter": 0.77, "slope_cm-1_per_GPa": 1.6, "kinetic_energy_and_motion": "Ti 81%, O 19%"}, {"frequency_cm-1": 396, "symmetry": "Bu", "allowed_in": "infrared", "gruneisen_parameter": 0.92, "slope_cm-1_per_GPa": 2.1, "kinetic_energy_and_motion": "O 83%, Ti 17%"}, {"frequency_cm-1": 400, "symmetry": "Ag", "allowed_in": "Raman", "gruneisen_parameter": 0.67, "slope_cm-1_per_GPa": 1.5, "kinetic_energy_and_motion": "O 81%, Ti 19%"}, {"frequency_cm-1": 441, "symmetry": "Bu", "allowed_in": "infrared", "gruneisen_parameter": 0.88, "slope_cm-1_per_GPa": 2.2, "kinetic_energy_and_motion": "O 81%, Ti 19%; stretches Ti–O"}, {"frequency_cm-1": 449, "symmetry": "Au", "allowed_in": "infrared", "gruneisen_parameter": 2.53, "slope_cm-1_per_GPa": 6.4, "kinetic_energy_and_motion": "O 80%, Ti 20%; stretches Ti–O"}, {"frequency_cm-1": 451, "symmetry": "Ag", "allowed_in": "Raman", "gruneisen_parameter": 1.67, "slope_cm-1_per_GPa": 4.2, "kinetic_energy_and_motion": "O 89%; stretches Ti–O"}, {"frequency_cm-1": 453, "symmetry": "Bu", "allowed_in": "infrared", "gruneisen_parameter": 2.26, "slope_cm-1_per_GPa": 5.8, "kinetic_energy_and_motion": "O 89%; stretches Ti–O"}, {"frequency_cm-1": 454, "symmetry": "Bg", "allowed_in": "Raman", "gruneisen_parameter": 2.41, "slope_cm-1_per_GPa": 6.2, "kinetic_energy_and_motion": "O 91%; stretches Ti–O"}, {"frequency_cm-1": 457, "symmetry": "Ag", "allowed_in": "Raman", "gruneisen_parameter": 1.15, "slope_cm-1_per_GPa": 3.0, "kinetic_energy_and_motion": "O 94%; stretches Ti–O"}, {"frequency_cm-1": 476, "symmetry": "Au", "allowed_in": "infrared", "gruneisen_parameter": 2.21, "slope_cm-1_per_GPa": 5.9, "kinetic_energy_and_motion": "O 85%; stretches Ti–O"}, {"frequency_cm-1": 490, "symmetry": "Bu", "allowed_in": "infrared", "gruneisen_parameter": 2.07, "slope_cm-1_per_GPa": 5.7, "kinetic_energy_and_motion": "O 86%; stretches Ti–O"}, {"frequency_cm-1": 508, "symmetry": "Ag", "allowed_in": "Raman", "gruneisen_parameter": 1.9, "slope_cm-1_per_GPa": 5.4, "kinetic_energy_and_motion": "O 91%; stretches Ti–O"}, {"frequency_cm-1": 510, "symmetry": "Bu", "allowed_in": "infrared", "gruneisen_parameter": 2.27, "slope_cm-1_per_GPa": 6.5, "kinetic_energy_and_motion": "O 93%; stretches Ti–O"}, {"frequency_cm-1": 516, "symmetry": "Bg", "allowed_in": "Raman", "gruneisen_parameter": 1.68, "slope_cm-1_per_GPa": 4.9, "kinetic_energy_and_motion": "O 91%; stretches Ti–O"}, {"frequency_cm-1": 572, "symmetry": "Bu", "allowed_in": "infrared", "gruneisen_parameter": 2.07, "slope_cm-1_per_GPa": 6.7, "kinetic_energy_and_motion": "O 91%; stretches Ti–O"}], "bulk_modulus_GPa": 178, "percent_change_of_axes_for_1_percent_of_volume": {"a": 0.33, "b": 0.31, "c": 0.38}}, "structure": {"cell": {"a": 9.487, "b": 4.188, "c": 5.884, "beta": 107.88}, "sites": [["Ti", "2a", 0, 0, 0], ["Ti", "4i", 0.3375, 0, 0.6697], ["Ti", "4i", 0.3565, 0, 0.1693], ["O", "2d", 0, 0.5, 0.5], ["O", "4i", 0.1753, 0, 0.3234], ["O", "4i", 0.1778, 0, 0.8497]], "relaxed_in": "r²SCAN+U (U = 1.4 eV on Ti)", "starting_structure": "a measured one from the Crystallography Open Database"}, "ground_state": {"method": "r²SCAN+U", "program": "dft", "energy_above_hull_meV_per_atom": 19, "magnetic_order": "antiferromagnetic"}, "notes_on_the_results": {"notes": ["A separate calculation of its harmonic spectrum, by frozen waves, found no imaginary mode at its own wavevectors.", "The remaining notes are on the crystal's structure and ground state.", "Another structure of this formula, one from the Materials Project in space group P-62m, lies 6 meV per atom below the crystal.", "The lowest calculated mixture of competing phases rests on the fitted energy of Ti, with which that metal's compounds are usually off by 0.1 eV for each of its atoms, and seldom by over 0.3. Alloys and other metal-rich compounds of Ti are left out in r²SCAN+U, and one of them might lower the mixture."]}, "run_times": {"this_property": ["r²SCAN+U relaxation in a fixed cell, 7 runs (20 atoms, 432 k-points, spin-polarised): from 29 s (1 step) to 71 s (5 steps) on 16 vCPUs (AMD EPYC), summing to 5.7 min.", "r²SCAN+U finite-difference Γ-point phonons with their ground state, 3 runs (20 atoms, 432 k-points, spin-polarised): 87 min to 2.0 h each on 16 vCPUs (AMD EPYC), summing to 5.2 h.", "Together these used 85 vCPU-hours."]}}